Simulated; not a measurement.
{"formula": "Li4AlRhO6", "space_group": "C2", "property": "magnetic ground state among collinear orders", "method": {"name": "r²SCAN", "program": "dft", "known_error": "On oxides and halides that come out as metals without a U in our tests, it told rightly whether a magnet has a net moment or is an antiferromagnet in 25 of 44, and gave moments to 32 of 38 that have no magnetic order. Its competing phases and elements may have used any of our builds. Put on one zero, their energies agreed within 0.13 meV per atom in nine of ten, but about one magnetic run in fifty ended in another state."}, "notes": ["The moments are spins alone, and a site's is that within a sphere whose radius is about 0.4 of its atom's shortest bond. That holds only a third to three quarters of a 4d or 5d ion's spin.", "A label such as O1 counts that element's sites, in the structure's order.", "Without a U, r²SCAN can turn an insulating oxide or halide with moments into a metal.", "r²SCAN can give a metal moments that are too large, or that the real one lacks, and can choose the wrong order."], "caution": "Some of these results are doubtful; see the notes after them.", "values": {"magnetic_order": "ferromagnetic", "kind_of_order_is_decided_in_this_method": true, "net_moment_μB_per_formula_unit": 2.0, "magnetisation_T": 0.23, "site_moments_μB": {"Rh": 0.9, "O1": 0.12, "O2": 0.14, "O3": 0.13}, "spin_polarisation_at_fermi_level_percent": -100, "whole_band_gap_of_the_insulating_spin_eV": 3.13, "list_of_orders": [{"order": "parallel spins", "energy_meV_per_magnetic_atom": 0}, {"order": "spins opposed in none of the Rh–Rh pairs at 4.98 Å, all at 5.03 Å and all at 5.77 Å", "energy_meV_per_magnetic_atom": 7.6}, {"order": "spins opposed in 1/3 of the Rh–Rh pairs at 4.98 Å, half at 5.03 Å and none at 5.77 Å", "energy_meV_per_magnetic_atom": 21}, {"order": "spins opposed in 2/3 of the Rh–Rh pairs at 4.98 Å, all at 5.03 Å and none at 5.77 Å", "energy_meV_per_magnetic_atom": 35}]}, "structure": {"cell": {"a": 4.988, "b": 8.622, "c": 5.026, "beta": 109.63}, "sites": [["Li", "2a", 0, 0, 0], ["Li", "2a", 0, 0.3196, 0], ["Li", "2a", 0, 0.6646, 0], ["Li", "2b", 0, 0.1612, 0.5], ["Al", "2b", 0, 0.4942, 0.5], ["Rh", "2b", 0, 0.8285, 0.5], ["O", "4c", 0.2214, 0.6566, 0.7286], ["O", "4c", 0.24, 0.4852, 0.2745], ["O", "4c", 0.2475, 0.3405, 0.7266]], "relaxed_in": "r²SCAN", "starting_structure": "a calculated one from the Open Quantum Materials Database"}, "ground_state": {"method": "r²SCAN", "program": "dft", "energy_above_hull_meV_per_atom": 11}, "notes_on_the_results": {"notes": ["By their coarse meshes of k-points, the list's energies can be several meV off.", "The polarisation is averaged over about 0.1 eV, and is negative since it favours the minority spin.", "This is the lowest state found from eight collinear starts. The list's distances and energies, per Rh, are from rougher runs with fewer k-points, on the structure relaxed from parallel spins. With the full k-points, and relaxed only where that promised a gain, the best other state lies 7.5 meV per Rh higher. The list leaves out further states, from +36 up.", "It is a half-metal, with its gap in the majority spin.", "The ground state leaves out spin–orbit coupling, which is strong on Rh, and can change or remove the moments, and with them the order and any gap."]}}